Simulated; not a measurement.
{"title": "The residual resistivity of CuAl (space group C2/m) with vacancies on sites of Cu, 6.0 for each 100 of all its sites, which is 12% of its Cu sites", "composition, at.%": {"Al": 53.2, "Cu": 46.8}, "the perfect crystal": "CuAl (space group C2/m), C2/m (12)", "series": ["The residual resistivity of CuAl (space group C2/m) with vacancies on sites of Cu", "The residual resistivity of CuAl (space group C2/m) with defects, about 6 for each 100 of all the crystal's sites", "The residual resistivity of aluminides with vacancies on sites of the other element, about 6 for each 100 of all the crystal's sites"], "method": "The Kubo–Greenwood formula, summed by our own script on the levels and velocities of plane-wave PAW DFT in VASP 6.6.1, in r²SCAN, PBEsol and LDA, all on structures that PBEsol relaxed at 400 eV on 2×2×2 k-points. Each method has one self-consistent run on each cell, on 8 other inequivalent k-points, at 400 eV, with a Gaussian smearing of 0.1 eV and the PBE PAW datasets Al and Cu. The runs have no spin, and no moments were tried. A periodic cell conducts perfectly by itself, so each one's conductivity, as a mean over directions, was summed with an added scattering rate η of 0.1 to 0.5 eV (a Lorentzian's half width), and fitted to 1/(ρ + aη) + cη. The result is the cells' mean ρ, and the extrapolation is our own. The atoms are at rest, so it leaves out phonons, as well as grain boundaries, surfaces, spin–orbit coupling and localisation beyond the cell.", "structures found by": "Three supercells of different shapes each had 100 Al and 100 Cu sites. In each, 12 random Cu atoms were taken out. Each cell was shaken and relaxed on the learned potential PET-MAD, and PBEsol then relaxed its atoms and its cell. The disorder is frozen in, and wasn't annealed. We didn't calculate whether the crystal would hold so much, or would hold it in this form, so a real film may instead have other defects, clusters or a second phase.", "our tests": "We compared about 680 of our results with about 3 defects for each 100 sites, in PBEsol, with the dilute limit by another method and program, which they needn't match exactly. In hosts with ample carriers, about 530 defects with no spin gave a median of 0.99 times that limit, with four fifths between 0.78 and 1.22 times, and all between 0.3 and 2.5. Another 70 weak scatterers, whose limit is under 5 µΩ·cm, gave 0.8 to 2.3 times, and 34 that were run with spin 0.2 to 1.9. In semimetals and other hosts with few carriers, 46 gave 0.1 to 3.3 times. That leaves out the cases that we call unresolved and ten whose guests lay in another place, and no larger amount was compared. The functionals share these errors, so their spread is no bound on them.", "lab check": "This method narrowly passed its lab check on crystals. r²SCAN (or PBEsol, for three with moments) was off by a factor of 1.32 on average, where our limit for passing is 1.35, against the measured residual resistivities of 21 crystals with 2 to 26% of vacancies or solutes. It gave 0.6 to 1.3 times the measured value, but 3.5 times for one nitride whose perfect crystal is unstable. It put in the right order all ten pairs that differ only in amount, and whose measured values differ by over 20%. None had interstitials or exchanged atoms, and none was of NiAl, TiN, Ru, Mo, Rh or Ir.", "doubts": ["Some of these results are doubtful; see the notes after them."], "results": {"r²SCAN": {"the residual resistivity, in µΩ·cm": 15.1, "the same from each cell alone, µΩ·cm": [8.6, 15.8, 20.8], "the same from η of 0.2 to 0.6 eV, µΩ·cm": 17.3, "the same for the perfect crystal, which should give zero, µΩ·cm": 1.0, "states at the Fermi level, per eV and atom": 0.21, "the perfect crystal's states there": 0.17}, "PBEsol": {"the residual resistivity, in µΩ·cm": 13.7, "the same from each cell alone, µΩ·cm": [8.0, 14.1, 19.0], "the same from η of 0.2 to 0.6 eV, µΩ·cm": 15.8, "the same for the perfect crystal, which should give zero, µΩ·cm": 1.1, "states at the Fermi level, per eV and atom": 0.22, "the perfect crystal's states there": 0.19}, "LDA": {"the residual resistivity, in µΩ·cm": 13.6, "the same from each cell alone, µΩ·cm": [8.0, 13.9, 18.9], "the same from η of 0.2 to 0.6 eV, µΩ·cm": 15.7, "the same for the perfect crystal, which should give zero, µΩ·cm": 1.1, "states at the Fermi level, per eV and atom": 0.22, "the perfect crystal's states there": 0.19}}, "the methods' range, as % of their mean": 11, "the resistivity over the number of defects for each 100 of all the sites, µΩ·cm": {"r²SCAN": 2.5, "PBEsol": 2.3, "LDA": 2.3}, "each element's rough share of the states at the Fermi level within the atoms' spheres, in r²SCAN, %": {"Al": 30, "Cu": 70}, "the relaxed cells, in PBEsol": {"density, g/cm³": 5.19, "the perfect crystal's density, g/cm³": 5.52, "swelling over the perfect crystal with as many sites, % by volume (unsure by 0.5 points or more)": -2.6, "the largest principal strain of any cell against the perfect crystal, at equal volumes, % (unsure by up to 2 points)": 1.0, "rms move of the atoms from their sites, Å": 0.12, "shortest and typical distance from an atom of the first element to the nearest of the second, Å": {"Cu–Cu": [2.47, 2.52], "Cu–Al": [2.34, 2.45], "Al–Al": [2.67, 2.81]}}, "the first cell": {"vectors, Å": [[-1.794, 6.001, 10.995], [3.905, 12.089, -5.528], [-14.047, 2.011, -5.578]], "atoms, Å": [["Al", -7.65, 16.13, 2.77], ["Al", -10.05, 10.07, -8.57], ["Al", -4.1, 16.12, 3.21], ["Al", -9.49, 10.06, -5.58], ["Al", -4.44, 16.1, -0.08], ["Al", -4.0, 12.04, -2.86], ["Al", -7.97, 12.06, -3.04], ["Al", -0.08, 12.01, -2.6], ["Al", -7.36, 12.03, -0.1], ["Al", -0.71, 12.03, -5.61], ["Al", -7.88, 12.02, 2.69], ["Al", -11.87, 12.05, 2.46], ["Al", -3.88, 12.02, 2.79], ["Al", -9.5, 6.04, -5.56], ["Al", -4.51, 12.01, -0.01], ["Al", -2.0, 13.98, 2.71], ["Al", -5.83, 14.03, 2.48], ["Al", -12.0, 16.06, -2.63], ["Al", -3.5, 8.2, -5.69], ["Al", 1.4, 14.12, 0.03], ["Al", -4.06, 8.04, -2.79], ["Al", -8.02, 8.09, -3.0], ["Al", -0.08, 8.09, -2.61], ["Al", -7.45, 7.81, -0.25], ["Al", -2.54, 14.13, 5.5], ["Al", -7.92, 8.05, 2.67], ["Al", -11.87, 8.01, 2.46], ["Al", -3.78, 7.91, 3.29], ["Al", -11.29, 8.01, 5.44], ["Al", -4.63, 7.9, 0.07], ["Al", 1.98, 10.06, -2.8], ["Al", -2.06, 10.03, -3.25], ["Al", -8.04, 12.03, -8.03], ["Al", -1.49, 10.14, 0.04], ["Al", -10.51, 18.09, -0.02], ["Al", -2.03, 9.99, 2.81], ["Al", -5.85, 9.97, 2.51], ["Al", -12.02, 12.11, -2.6], ["Al", -5.24, 9.97, 5.46], ["Al", 1.41, 10.08, 0.02], ["Al", -4.07, 4.06, -2.77], ["Al", -7.96, 4.01, -3.0], ["Al", -1.86, 10.04, 8.43], ["Al", -7.38, 4.21, -0.22], ["Al", -2.48, 9.87, 5.47], ["Al", -9.98, 14.08, -2.85], ["Al", 0.0, 12.03, 2.43], ["Al", -6.0, 14.11, -2.62], ["Al", 0.69, 12.05, 5.42], ["Al", -6.58, 14.05, -5.57], ["Al", 0.15, 12.05, 8.22], ["Al", -2.01, 6.04, -3.02], ["Al", -9.92, 14.07, 2.9], ["Al", -1.44, 6.03, -0.04], ["Al", -10.5, 14.06, -0.02], ["Al", -7.59, 4.01, 2.71], ["Al", -7.95, 16.09, -3.07], ["Al", -4.19, 4.04, 2.99], ["Al", -7.36, 16.08, -0.12], ["Al", -4.62, 4.12, 0.04], ["Al", -1.65, 6.12, 2.86], ["Al", -5.9, 6.19, 2.24], ["Al", -12.24, 8.06, -2.49], ["Al", -5.41, 5.93, 5.32], ["Al", -12.63, 8.05, -5.52], ["Al", -5.52, 6.03, 8.26], ["Al", -5.89, 18.16, 2.51], ["Al", -2.11, 6.04, 8.51], ["Al", -3.52, 11.94, -5.73], ["Al", -2.53, 6.2, 5.4], ["Al", -10.05, 9.99, -2.77], ["Al", 0.03, 8.16, 2.51], ["Al", -6.04, 10.08, -2.57], ["Al", -13.54, 9.9, -0.3], ["Al", -6.59, 10.13, -5.64], ["Al", -13.87, 10.04, 2.67], ["Al", -3.85, 8.17, 7.76], ["Al", -9.93, 10.04, 2.9], ["Al", -1.5, 1.93, -0.18], ["Al", -10.5, 9.97, -0.09], ["Al", 1.91, 14.09, -2.78], ["Al", -1.97, 13.98, -3.07], ["Al", -12.02, 4.02, -2.56], ["Al", -1.5, 14.18, -0.13], ["Al", -12.6, 4.03, -5.48], ["Al", -9.83, 6.12, -2.67], ["Al", 0.06, 3.93, 2.5], ["Al", -6.17, 6.07, -2.33], ["Al", -13.44, 6.14, -0.22], ["Al", -6.63, 6.06, -5.49], ["Al", -13.93, 6.02, 2.68], ["Al", 0.09, 15.96, 2.42], ["Al", -9.93, 5.99, 2.94], ["Al", 0.63, 16.18, 5.27], ["Al", -10.48, 6.07, -0.08], ["Al", -6.11, 14.03, -8.26], ["Al", -10.05, 14.1, -8.56], ["Al", -6.03, 1.98, -2.56], ["Al", -9.47, 14.1, -5.63], ["Al", -8.42, 8.0, 5.51], ["Cu", -11.94, 16.09, -0.1], ["Cu", -9.69, 16.07, 1.28], ["Cu", -11.84, 10.07, -6.84], ["Cu", -2.21, 16.09, 1.35], ["Cu", -8.05, 12.09, -5.55], ["Cu", -5.88, 12.06, -4.3], ["Cu", -2.16, 12.09, -1.34], ["Cu", -9.76, 12.03, -1.33], ["Cu", 1.74, 12.09, -4.27], ["Cu", -11.95, 12.01, -0.07], ["Cu", -9.77, 12.04, 1.24], ["Cu", -5.99, 12.04, 4.14], ["Cu", -11.85, 6.04, -6.8], ["Cu", -5.94, 14.06, -0.09], ["Cu", -3.78, 14.07, 1.19], ["Cu", -0.07, 14.06, 4.13], ["Cu", -7.66, 14.06, 4.15], ["Cu", -10.23, 16.13, -4.35], ["Cu", -8.07, 8.07, -5.56], ["Cu", -5.92, 8.09, -4.26], ["Cu", -2.16, 8.07, -1.34], ["Cu", -0.07, 14.07, 6.7], ["Cu", -11.96, 8.04, -0.04], ["Cu", -9.78, 8.02, 1.22], ["Cu", -6.06, 8.01, 4.16], ["Cu", -13.67, 8.02, 4.17], ["Cu", -2.19, 8.04, 1.27], ["Cu", 0.13, 10.1, -4.31], ["Cu", -10.21, 12.08, -6.9], ["Cu", -3.75, 10.03, -1.31], ["Cu", -8.12, 18.07, 1.21], ["Cu", -5.98, 9.94, -0.03], ["Cu", -3.8, 10.0, 1.24], ["Cu", -0.08, 10.04, 4.17], ["Cu", -7.66, 10.04, 4.2], ["Cu", -10.25, 12.07, -4.31], ["Cu", -9.85, 10.03, 5.45], ["Cu", -7.7, 10.04, 6.76], ["Cu", -2.16, 4.02, -1.33], ["Cu", -9.77, 4.03, -1.32], ["Cu", -0.08, 10.01, 6.71], ["Cu", -0.03, 12.12, -0.04], ["Cu", -11.88, 14.1, -4.3], ["Cu", -8.11, 14.06, -1.38], ["Cu", -1.7, 12.03, 4.22], ["Cu", -4.24, 14.09, -4.33], ["Cu", -3.89, 12.05, 5.45], ["Cu", -1.71, 12.04, 6.74], ["Cu", -10.23, 8.06, -6.86], ["Cu", -3.77, 6.04, -1.28], ["Cu", -8.1, 14.08, 1.23], ["Cu", -11.95, 4.05, -0.03], ["Cu", -9.71, 4.02, 1.26], ["Cu", -9.74, 16.08, -1.34], ["Cu", -2.19, 4.03, 1.33], ["Cu", -3.69, 6.02, 1.35], ["Cu", -7.67, 6.02, 4.12], ["Cu", -10.29, 8.04, -4.24], ["Cu", -5.93, 18.09, -0.06], ["Cu", -7.64, 5.98, 6.81], ["Cu", -14.18, 8.04, 1.24], ["Cu", -0.01, 8.08, -0.07], ["Cu", -11.9, 10.07, -4.26], ["Cu", -8.15, 10.0, -1.36], ["Cu", -4.32, 10.07, -4.34], ["Cu", -1.68, 8.0, 6.8], ["Cu", -12.02, 10.03, 4.15], ["Cu", -3.79, 2.04, -1.3], ["Cu", -8.17, 10.0, 1.16], ["Cu", -5.99, 2.03, -0.05], ["Cu", -3.8, 1.99, 1.22], ["Cu", -10.23, 16.12, -6.9], ["Cu", -3.77, 14.05, -1.36], ["Cu", -10.22, 4.04, -4.22], ["Cu", -0.02, 3.99, -0.02], ["Cu", -11.83, 6.05, -4.18], ["Cu", -1.74, 4.05, 4.21], ["Cu", -4.32, 6.06, -4.28], ["Cu", -3.91, 4.07, 5.46], ["Cu", -1.73, 4.08, 6.75], ["Cu", -8.13, 18.1, -1.38], ["Cu", -1.72, 16.04, 4.12], ["Cu", -8.18, 6.01, 1.24], ["Cu", -14.04, 2.02, -5.57], ["Cu", -11.85, 2.0, -4.24], ["Cu", -4.22, 14.11, -6.85], ["Cu", 2.19, 12.09, -1.29], ["Cu", -6.07, 7.99, 6.7]]}, "notes_on_the_results": {"doubts": ["In r²SCAN, PBEsol and LDA the cells differ so much that the value is over 15% unsure."]}, "run_times": ["relaxations with the learned potential PET-MAD, and not DFT, 4 runs (188 to 200 atoms): 27 to 1,733 s each on 4 vCPUs (AMD EPYC, Intel Xeon).", "PBEsol relaxation, in VASP, 5 runs (188 to 200 atoms): 1,139 to 3,097 s each on 32 vCPUs (AMD EPYC, Intel Xeon).", "r²SCAN single point with optical matrix elements, in VASP, 6 runs (188 to 200 atoms): 2,356 to 4,110 s each on 32 vCPUs (AMD EPYC, Intel Xeon).", "PBEsol single point with optical matrix elements, in VASP, 6 runs (188 to 200 atoms): 953 to 2,183 s each on 32 vCPUs (AMD EPYC, Intel Xeon).", "LDA single point with optical matrix elements, in VASP, 6 runs (188 to 200 atoms): 830 to 2,407 s each on 32 vCPUs (AMD EPYC, Intel Xeon)."]}